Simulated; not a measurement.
{"formula": "BaNb3O7N", "space_group": "Cm", "property": "relaxed structure and formation energy", "method": {"name": "r²SCAN", "program": "dft", "known_error": "On oxides and halides in our tests, it missed measured formation enthalpies by 0.07 eV per atom and volumes by 1% on average. Its competing phases and elements may have used any of our builds. Put on one zero, their energies agreed within 0.13 meV per atom in nine of ten, but about one magnetic run in fifty ended in another state."}, "notes": ["A learned potential took the relaxation's first steps, and DFT finished it. No distortion of lower symmetry was looked for, except any that an order of spins or orbitals brings, so the crystal may be unstable against one.", "The hull is built from a list of measured and predicted phases of these elements, in the same method. Most of those were relaxed by a learned potential and then loosely by DFT, which in a few left the potential's cell as it was.", "In our tests the cohesive energies of 22 transition metals missed by 0.4 eV per atom on average, and a compound carries its elements' errors in proportion.", "A label such as Ba1 counts that element's sites, in the structure's order.", "The formation energy is relative to bcc Ba, bcc Nb, O₂ molecules and N₂ molecules.", "The relaxed crystal is itself among the listed phases, one from the Materials Project.", "The gap in r²SCAN is typically 20 to 30% too narrow, by our tests."], "values": {"formation_energy_eV_per_atom": -2.737, "energy_above_hull_meV_per_atom": 101, "cohesive_energy_eV_per_atom": 6.57, "band_gap_eV": 1.94, "gap_is_direct": true, "least_direct_gap_eV": 1.94, "density_g_per_cm3": 4.99, "volume_Å3_per_atom": 15.05, "magnetic_order": "none", "dimensions_of_bonding": 3, "is_polar": true, "nearest_neighbours_Å": {"Nb–N": 1.77, "Nb–O": 1.79, "Ba–N": 2.71, "Ba–O": 2.73}, "neighbours": {"Ba1": "6 O (2 at 2.73, 2 at 2.75 and 2 at 2.79 Å) [BaO₆ trigonal prism]", "Ba2": "2 N at 2.71 Å and 4 O (2 at 2.74 and 2 at 2.82 Å) [BaN₂O₄ trigonal prism]", "Nb1": "5 O (4 at 1.82 to 2.09 and 1 at 2.38 Å) and 1 N at 1.97 Å [NbO₅N octahedron, uneven bonds, angles 75 to 105°]", "Nb2": "6 O at 1.81 to 2.43 Å [NbO₆ octahedron, uneven bonds, angles 71 to 105°]", "Nb3 and Nb5": "6 O (5 at 1.79 to 2.04 and 1 at 2.36 to 2.38 Å) [NbO₆ octahedron, uneven bonds, angles 75 to 105°]", "Nb4": "3 N (1 at 1.77 and 2 at 2.06 Å) and 3 O (1 at 2.10, 1 at 2.12 and 1 at 2.69 Å) [NbN₃O₃ octahedron, uneven bonds, angles 70 to 111°]", "Nb6": "6 O (4 at 1.79 to 2.01 and 2 at 2.27 to 2.33 Å) [NbO₆ octahedron, uneven bonds, angles 75 to 102°]", "O1, O13 and O14": "3 Nb (2 at 1.98 to 2.00 and 1 at 2.27 to 2.38 Å, the nearest two 147 to 151° apart)", "O2": "4 Nb (2 at 2.01, 1 at 2.38 and 1 at 2.43 Å, the nearest two 146° apart)", "O3, O4, O10 and O11": "2 Nb (1 at 1.79 to 1.84 and 1 at 2.04 to 2.10 Å) (167 to 176° apart)", "O5": "2 Nb at 1.92 and 2.22 Å (117° apart) and 2 Ba at 2.82 Å", "O6, O7 and O8": "1 Nb at 1.79 to 1.81 Å and 2 Ba at 2.73 to 2.79 Å", "O9": "2 Nb at 1.95 and 2.12 Å (119° apart) and 2 Ba at 2.75 Å", "O12": "4 Nb (2 at 1.99, 1 at 2.36 and 1 at 2.69 Å, the nearest two 151° apart)", "N1": "3 Nb (1 at 1.97 and 2 at 2.06 Å)", "N2": "1 Nb at 1.77 Å and 2 Ba at 2.71 Å"}, "shortest_distances_of_other_pairs_Å": {"Nb–Nb": 3.31, "Ba–Ba": 3.84, "Ba–Nb": 3.86}, "lowest_mixture_of_other_formulas": [{"formula": "BaNb2O6", "space_group": "P2_1/c", "share_of_atoms": 0.75, "formation_energy_eV_per_atom": -3.121, "structure_is_from": "the Materials Project"}, {"formula": "NbON", "space_group": "P2_1/c", "share_of_atoms": 0.25, "formation_energy_eV_per_atom": -1.989, "structure_is_from": "the Materials Project"}], "energy_above_that_mixture_meV_per_atom": 101}, "structure": {"cell": {"a": 20.885, "b": 3.845, "c": 8.994, "beta": 90.23}, "sites": [["Ba", "2a", 0, 0, 0], ["Ba", "2a", 0.0281, 0, 0.4824], ["Nb", "2a", 0.2454, 0, 0.0099], ["Nb", "2a", 0.3757, 0, 0.6977], ["Nb", "2a", 0.3804, 0, 0.3045], ["Nb", "2a", 0.6402, 0, 0.1826], ["Nb", "2a", 0.645, 0, 0.794], ["Nb", "2a", 0.7719, 0, 0.4889], ["O", "2a", 0.1654, 0, 0.8213], ["O", "2a", 0.3001, 0, 0.4921], ["O", "2a", 0.3066, 0, 0.1546], ["O", "2a", 0.3107, 0, 0.8347], ["O", "2a", 0.4296, 0, 0.4851], ["O", "2a", 0.4424, 0, 0.1679], ["O", "2a", 0.4472, 0, 0.8115], ["O", "2a", 0.5811, 0, 0.6609], ["O", "2a", 0.5932, 0, 0.9736], ["O", "2a", 0.7142, 0, 0.3418], ["O", "2a", 0.7197, 0, 0.6485], ["O", "2a", 0.7297, 0, 0.9679], ["O", "2a", 0.8572, 0, 0.3325], ["O", "2a", 0.8614, 0, 0.6444], ["N", "2a", 0.1689, 0, 0.1364], ["N", "2a", 0.5711, 0, 0.2958]], "relaxed_in": "r²SCAN", "before_relaxation": {"source": "a calculated one from the Alexandria database", "space_group": "Cm", "cell": {"a": 21.173, "b": 3.887, "c": 9.159, "beta": 90.17}, "sites": [["Ba", "2a", 0, 0, 0], ["Ba", "2a", 0.0305, 0, 0.4837], ["Nb", "2a", 0.247, 0, 0.0134], ["Nb", "2a", 0.3767, 0, 0.7], ["Nb", "2a", 0.3824, 0, 0.3075], ["Nb", "2a", 0.6415, 0, 0.1838], ["Nb", "2a", 0.6459, 0, 0.7971], ["Nb", "2a", 0.7727, 0, 0.4907], ["O", "2a", 0.1663, 0, 0.8244], ["O", "2a", 0.3015, 0, 0.4942], ["O", "2a", 0.3084, 0, 0.1561], ["O", "2a", 0.3126, 0, 0.8376], ["O", "2a", 0.4321, 0, 0.4857], ["O", "2a", 0.4443, 0, 0.1699], ["O", "2a", 0.4483, 0, 0.814], ["O", "2a", 0.5819, 0, 0.6644], ["O", "2a", 0.5938, 0, 0.9768], ["O", "2a", 0.7148, 0, 0.3441], ["O", "2a", 0.7197, 0, 0.6491], ["O", "2a", 0.7316, 0, 0.9692], ["O", "2a", 0.8585, 0, 0.3341], ["O", "2a", 0.8629, 0, 0.6455], ["N", "2a", 0.1706, 0, 0.1395], ["N", "2a", 0.573, 0, 0.2995]]}}, "notes_on_the_results": {"notes": ["Through its 6 O, Ba1 shares faces with 2 Ba, and corners with 8 Nb. Through its 4 O and 2 N, Ba2 shares faces with 2 Ba, and corners with 8 Nb. Through its 3 to 6 O and 0 to 3 N, each Nb shares edges with 3 to 4 Nb, and corners with 0 to 4 Ba and 3 to 4 Nb (Nb–O/N–Nb 138 to 176°).", "Another structure of this formula, one from the Materials Project in space group Cm too but with its atoms arranged differently, lies 16 meV per atom below the crystal. That structure has a formation energy of −2.753 eV per atom and 14.9 Å³ per atom, and is listed with 24 atoms in its primitive cell. On its own mesh of k-points, that structure's gap is 1.8 eV in r²SCAN.", "No moments survive from a start with parallel spins.", "The band gap is direct, at the zone-boundary point k = (1, 0, 0). The valence bands are as high at the zone-boundary point k = (0, 0, 0.5), to within 0.01 eV. Here k is in the reciprocal axes of the conventional cell."]}, "run_times": {"relaxation_and_ground_state": ["The learned potential PET-MAD, first guess at the structure, which DFT may not use (24 atoms): 13 s on 4 vCPUs (AMD EPYC).", "r²SCAN single point, 2 runs (24 atoms): 11 s (120 k-points) and 33 s (36 k-points, spin-polarised) on 16 vCPUs (AMD EPYC).", "r²SCAN relaxation (24 atoms, 36 k-points, 9 steps): 28 s on 16 vCPUs (Intel Xeon).", "r²SCAN single point with band energies, 2 runs (24 atoms, 36 k-points): 8 s (bands at 28 k-points) and 27 s (bands at 63 k-points) on 16 vCPUs.", "Together these used 29 vCPU-minutes."]}}